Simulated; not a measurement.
{"formula": "Cs2(HTe)(SeH)", "space_group": "Pm", "property": "refractive index and optical absorption", "method": {"name": "r²SCAN+rVV10 by independent particles, moved to HSE06's gap, without excitons, local fields, phonons or spin–orbit coupling", "program": "dft", "known_error": "In our tests on 54 crystals with direct gaps over 1.2 eV, it missed the refractive index measured below the gap by 3% on average, while Abbe numbers were about a quarter too high, and absorption near the edge was often only half the measured."}, "notes": ["If p, d or f levels of Te form a band edge, spin–orbit coupling mixes them, which can shrink the spread between polarisations.", "The onsets share the error of HSE06's gap. In our tests on 150 semiconductors to which it gave 1 to 4 eV, HSE06 missed the measured gap by 0.3 eV on average, and was up to about 1 eV too narrow in ionic ones.", "The remaining notes are on the crystal's structure and ground state.", "The gap in r²SCAN+rVV10 is typically 20 to 30% too narrow, by our tests.", "With spin–orbit coupling a gap in r²SCAN+rVV10 is usually too narrow, so it needn't be nearer the real one than the gap without."], "caution": "Some of these results are doubtful; see the notes after them.", "values": {"refractive_index_at_long_wavelengths": 1.82, "electronic_permittivity": 3.3, "refractive_index_at_589_nm": 1.88, "refractive_index_at_589_nm_by_polarisation": {"at 45° from a": 1.87, "at 27° from c": 1.89, "along b": 1.89}, "birefringence_at_long_wavelengths": 0.002, "birefringence_at_589_nm": 0.017, "abbe_number": 17, "onset_of_direct_absorption_at_1_per_μm_eV": 3.52, "onset_above_band_gap_eV": 0.1, "onset_of_direct_absorption_at_10_per_μm_eV": 4.02, "direct_absorption_at_589_nm_per_μm": 0, "efficiency_of_an_ideal_solar_cell_0.5_μm_thick_by_direct_absorption_percent": 1.2}, "structure": {"cell": {"a": 4.905, "b": 5.877, "c": 7.659, "beta": 108.11}, "sites": [["Cs", "1a", 0, 0, 0], ["Cs", "1b", 0.4909, 0.5, 0.4994], ["H", "1a", 0.309, 0, 0.6617], ["H", "1b", 0.2288, 0.5, 0.8601], ["Te", "1a", 0.9916, 0, 0.4981], ["Se", "1b", 0.5071, 0.5, 0.0063]], "relaxed_in": "r²SCAN+rVV10", "starting_structure": "a calculated one from the Open Quantum Materials Database"}, "ground_state": {"method": "r²SCAN+rVV10", "program": "dft", "energy_above_hull_meV_per_atom": 61, "magnetic_order": "none"}, "notes_on_the_results": {"notes": ["Every transition is moved up by 0.55 eV, which makes the least direct gap 3.46 eV, as in HSE06. The band gap in HSE06 is 3.42 eV, and without phonons nothing is absorbed between the two.", "The transition across r²SCAN+rVV10's least direct gap, at Γ, is allowed: its Kane energy 2|p|²/m is 1.44 eV, as a mean over polarisations. That is summed over the 2 transitions within about 0.03 eV of the lowest. Another strong transition lies only 0.14 eV higher, and isn't counted.", "Some polarisation reaches 1 per μm at 3.48 eV, and at 3.60 eV all of them do, a spread of 0.13 eV. The first polarisation lies at 32° from a and the last at 43° from c, 83° apart.", "Up to 10 eV, the mean ε₂, smoothed by 0.1 eV, has peaks of 2.3 at 5.1 eV and 6.4 at 7.7 eV.", "Spin–orbit coupling, which is left out, narrows the least direct gap by 0.24 eV, and may move the onsets by as much.", "The remaining notes are on the crystal's structure and ground state.", "The crystal's relaxation began in space group P1 with 6 atoms in the primitive cell, and ended within 0.03 Å of the higher symmetry of space group Pm."]}, "run_times": {"this_property": ["HSE06 single point with band energies (6 atoms, 48 k-points, bands at 4 k-points): 21 s on 16 vCPUs (Intel Xeon).", "r²SCAN+rVV10 single point with independent-particle optics (6 atoms, 90 k-points, 45-point k-mesh for the optics, 63 bands, k·p interpolation between the k-points): 55 s on 4 vCPUs (Intel Xeon).", "r²SCAN+rVV10 single point with independent-particle optics (6 atoms, 90 k-points, 1 k-point for the optics, 15 empty bands): 46 s on 4 vCPUs (Intel Xeon).", "Together these used 12 vCPU-minutes."]}}